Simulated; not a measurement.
{"step": "Ni(tmeda)Cl* + Zn(C2H5)2Cl* → Ni(tmeda)(C2H5)Cl* + Zn(C2H5)Cl*", "abbreviations": {"tmeda": "tetramethylethylenediamine, C6H16N2"}, "face": "Ni(111)", "about": "Part of a network of reactions for the thermal atomic layer deposition of Ni on itself. The slab was cut from the crystal at rev-vdW-DF2's lattice (a = 3.497 Å), and is 6.1 Å thick, with its lowest 50% of atoms held. It's a magnet in rev-vdW-DF2, with up to 0.7 μB on an atom, and the learned potentials that proposed its structures take no spin. In rev-vdW-DF2's tests of this slab with Cl, CO and an adatom, a finer k-mesh than the energies' moved an energy of adsorption by up to 0.01 eV (0.8%), a wider cell (where the site was the same) by 0.007 eV (0.4%), and more held layers by 0.01 eV (0.6%), where the percentages are of those energies' mean size. r²SCAN+rVV10 makes the clean slab a stronger magnet than rev-vdW-DF2 does (0.81 μB an atom against 0.65), and can stand apart on it: counted from CH₄ and H₂, it puts a C atom 0.48 eV higher, against at most 0.13 on the pure metals without spin.", "method": "Plane-wave PAW DFT in our DFT code. rev-vdW-DF2 made the structures and vibrations, from starts that learned potentials proposed, and r²SCAN+rVV10, optB88-vdW and RPBE are single points on those structures. optB88-vdW is close kin to rev-vdW-DF2, so their agreement shows little, and RPBE has no dispersion, so it binds large fragments too weakly. A star marks what is adsorbed. Each fragment is alone in its cell on a clean face, where a film that grows is crowded and rough. Energies are electronic, with no zero-point energy unless they say so. The slab is Ni100, with its lowest 50 atoms held, in a cell of 1.32 nm² by 25 Å, with a dipole correction. Its k-mesh is 2×2 shifted for structures and 2×2 shifted for energies, which are extrapolated from a Gaussian smearing of 0.2 eV. Each energy had a search for lower electronic states. rev-vdW-DF2's also tested for a magnet, and the other methods have spin only where it found one. Reactants and products are each at their lowest found, and apart, from runs that aren't among those timed here.", "search": "The learned potential PET-MAD began 36 scans and 80 guesses with the bonds half made, and refined the lowest.", "known_errors": ["Against 9 binding energies of H, O and small molecules on Ru, Rh and Ir, derived from measurements, the mean absolute error was 0.33 eV (29% of the mean size) in rev-vdW-DF2, 0.49 (43%) in r²SCAN+rVV10, 0.33 (29%) in optB88-vdW and 0.29 (25%) in RPBE. In rev-vdW-DF2, all of them were too strong. RPBE's error is mostly that of NH₃ and two alkanes, which it binds too weakly or not at all. In rev-vdW-DF2, 7 differences between them of over 0.2 eV (0.61 on average) were 25% off, and 100% had the right sign. So rev-vdW-DF2 missed our pass mark (0.2 eV and 25%, with differences under 50% off and 85% right in sign). Trends between faces are barely tested. No measured case had a halogen, a precursor or a large ligand, or was on Mo or a compound.", "In all 26 whole reactions that were checked against tabulated enthalpies (of metal halides, carbonyls and RuO₄), all four methods put the way from the gaseous precursor to the film too far uphill, by a mean 1.6 to 1.9 eV a molecule (47% to 57% of the mean size). Their spread doesn't show this error, and how it's shared among the steps is unknown.", "A random 162 steps were searched again on PET-MAD alone, about three times as hard and from another seed. In rev-vdW-DF2 its top was over 0.1 eV lower (about 14% of a typical barrier) in 24, and that much higher in 11. Only 10 of the lower ones were converged saddles that lead to the products, and those were at most 0.5 eV lower.", "As a test of the program alone, VASP made r²SCAN+rVV10 single points on the same structures for 1099 steps of smaller fragments without spin. Its barriers differed from our DFT code's by a mean 0.004 eV (0.6% of their mean size), and by at most 0.03."], "outcome": "Its barrier is unknown, which doesn't show that the step is slow. The search with the potential found no path from these reactants to these products.", "notes": ["Zn(C2H5)2Cl* has no energy, as it relaxed to Zn(C2H5)* + C2H5* + Cl*.", "Zn(C2H5)Cl* has no energy, as it relaxed to Zn(C2H5)* + Cl*.", "Whatever has over nine atoms other than H is in a wider cell than the rest. Each energy is taken against its own cell's clean slab."], "run_times": ["a search for a fragment's poses with the learned potential PET-MAD (126 atoms): 1,132 s on 16 vCPUs (AMD EPYC).", "a search for a step's saddles with the learned potential PET-MAD (142 atoms): 4,090 s on 16 vCPUs (Intel Xeon)."]}